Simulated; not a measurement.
{"formula": "BaZrO3", "space_group": "Pm-3m", "property": "band gap", "method": {"name": "HSE06, without phonons or spin–orbit coupling, but for the values that name the coupling", "program": "dft"}, "structure": {"cell": {"a": 4.205}, "sites": [["Ba", "1a", 0, 0, 0], ["Zr", "1b", 0.5, 0.5, 0.5], ["O", "3c", 0, 0.5, 0.5]], "relaxed_in": "r²SCAN", "starting_structure": "a calculated one from the Open Quantum Materials Database"}, "values": {"band_gap_eV": 4.69, "gap_type": "indirect", "valence_top_at": "R", "conduction_bottom_at": "Γ", "least_direct_gap_eV": 4.97, "least_direct_gap_at": "Γ", "band_gap_with_spin_orbit_eV": 4.66}, "measured": ["The measured optical gap is 4.76 eV, assuming an indirect gap, at an unstated temperature, from a Tauc plot of transmission, on a single crystal, taken here to be of the form with space group Pm-3m (Xin et al., CrystEngComm, 2019).", "A measured optical gap includes the effect of vibrations, which usually narrow it, by as much as 1 eV in the widest gaps. The exciton's binding lowers it too, and only some calculations include that. It can lie above a calculated one where the gap is indirect or forbidden, or where it is read from a Tauc plot, which depends on the kind of transition that is assumed.", "Measured: band gap 5.1 eV (powder, UV-vis diffuse reflectance).", "Measured: band gap 4.8 eV (cubic perovskite, powder, UV-visible spectroscopy).", "Measured: smallest direct gap 4.86 eV (cubic perovskite, UV-visible transmittance).", "Measured: smallest direct gap 5.3 eV (cubic perovskite, Gamma-Gamma)."], "ground_state": {"method": "r²SCAN", "program": "dft", "energy_above_hull_meV_per_atom": 0, "band_gap_eV": 3.73, "magnetic_order": "none"}, "notes_on_the_results": {"notes": ["The gap with spin–orbit coupling is HSE06's, less the 0.03 eV that the coupling takes from the gap in r²SCAN on this structure.", "The remaining notes are on the crystal's structure and ground state.", "The crystal's relaxation began in space group P4mm with 5 atoms in the primitive cell, and ended within 0.03 Å of the higher symmetry of space group Pm-3m."], "on_the_method": {"known_error": "In our tests on crystals other than halides to which it gave 4 to 6 eV, HSE06 missed 14 measured band gaps by 0.4 eV on average, nearly always too narrow, and 28 edges of absorption by as much, either way."}}, "run_times": {"this_property": ["HSE06 single point with band energies (5 atoms, 5×5×5 k-mesh, bands at 1 k-point): 10 s on 16 vCPUs (Intel Xeon).", "r²SCAN+SOC single point with band energies (5 atoms, 128 k-points, with a search for the band edges): 8 s on 16 vCPUs (Intel Xeon).", "Together these used 4.8 vCPU-minutes.", "Of these, the runs added for a study of the band edges with spin–orbit coupling used 2.1 vCPU-minutes."]}}